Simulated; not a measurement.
{"material": "amorphous SiO₂/largely crystalline HfO₂ with an oxide layer of 75% Nb and 25% Lu", "family": "dipole layers between amorphous silica and largely crystalline hafnia", "design": {"dopant": "Lu", "codopant": "Nb", "share": 75}, "added_cations_1e14_per_cm2": {"Lu": 1.81, "Nb": 5.44}, "method": "Learned potentials made this structure. NEP89 quenched the two films, and PET-MAD relaxed them, and then, with every mass set to 25 u, melted the middle of the stack at 5000 K, held it at 3200 K for 4.5 ps, cooled it to 1400 K in 9 ps and then to 100 K, and relaxed it. r²SCAN at 500 eV (PAW, Γ point, dipole correction) then relaxed it for up to 12 steps, towards 0.12 eV/Å. Atoms tagged 0 stayed where the potentials put them, and those tagged 2 moved as one body. The undoped stacks' and crystalline oxides' values were calculated beforehand in the DFT code, with the same PAW files. A threshold shift is the vacuum step of a blank, which is the same stack with a layer of HfO₂, less this stack's.", "check_against_measurements": "This method missed its check: for six elements, differences between mean shifts were 0.32 V off, where 0.25 was allowed and predicting no change gives 0.44. That supports a large change's direction, and not its size. The other quantities are unchecked. No measured shift was compared for Lu. No measured shift was compared for Nb.", "limits": "There is no silicon channel, gate metal or fixed charge, and the layer was put at the interface by hand. The potentials have no explicit long-range electrostatics. PET-MAD's energies favour large dipoles more than r²SCAN's do, so it probably exaggerates differences between layers. The slab's free faces can set its gap. The melt's height is fixed by an assumed volume for each oxide, which the added thickness mostly repeats.", "note": "This is one small glass. Its step scatters from glass to glass by 0.6 to 1.2 V, depending on the layer, so only the mean of many is a prediction. A state's shares are as the DFT code divides it among the atoms, and another division would give other shares.", "zero_of_the_shifts": "The blank only adds HfO₂ to HfO₂, which should shift nothing, yet its vacuum step lies 0.26 ± 0.05 V from that of the stack with no layer, for an unknown cause. So the zero of these shifts is unsure by about that much, and those from the blank were mostly more negative than the measured ones. This layer's mean shift is negative from the blank and positive from the stack with no layer, so the calculation doesn't show which way it moves a threshold.", "threshold_shift_of_all_cells_V": {"mean": -0.07, "standard_error": 0.066, "cells": 128, "mean_from_the_stack_with_no_layer": 0.194}, "r2SCAN": {"vacuum_step_hafnia_less_silica_eV": -0.652, "slab_gap_eV": 3.363, "highest_filled_state_shares": {"O": 0.95, "Si": 0.0, "Hf": 0.05, "Nb": 0.0, "Lu": 0.0}, "lowest_empty_state_shares": {"O": 0.33, "Si": 0.01, "Hf": 0.07, "Nb": 0.58, "Lu": 0.02}, "threshold_shift_V": -1.254, "largest_force_left_eV_per_angstrom": 0.047, "dopants": {"Lu": {"effective_coordination_number": 4.74, "oxygen_bond_angstrom": 2.154, "share_of_its_oxygens_on_Si": 0.27, "share_of_its_oxygens_on_Hf": 0.55}, "Nb": {"effective_coordination_number": 4.29, "oxygen_bond_angstrom": 1.88, "share_of_its_oxygens_on_Si": 0.42, "share_of_its_oxygens_on_Hf": 0.46}}, "Si_O_Si_bridges": 39, "oxygens_on_one_Si": 18, "O_O_bonds": 0}, "structure_from_the_learned_potentials": {"cell_angstrom": [10.5, 10.5, 30.0], "elements": "O O O O O Si O Si O O O O Si O Si O Si O Si O O O O Si O Si Si Si O Si O O O Si O Si Si O Si Si O O Si O O Si O Si O O O O O O O Si Si O O O O Si O O O O O O Si O O Si O Hf O O O O Hf Hf O O Hf O O Hf O O Hf O Hf O O O O O Hf O Hf O O O O O O O Hf O O O Hf Hf Hf O O Hf O Hf Hf O O O Hf Hf Hf O O O O O O Hf Hf Hf O O Hf O O O O O O Hf Nb O O O O O O O O O Nb Nb O O Lu O Nb O O Nb O O O Lu Nb O", "tags": "00010111010101100110000000010110111000000010110111001100010111111011110112222121121122112121222212112222122121122112121222111122211211121111121211111111111111111111111111", "positions_angstrom": [[1.98, 3.914, 8.109], [7.871, 2.614, 8.227], [5.545, 5.747, 6.731], [4.21, 7.49, 9.321], [4.013, 0.08, 6.151], [2.196, 2.121, 11.433], [3.689, 5.197, 10.614], [0.566, 6.105, 11.331], [9.98, 6.447, 5.349], [9.242, 3.508, 14.112], [4.756, 4.007, 8.498], [8.056, 9.337, 12.187], [0.583, 4.335, 8.838], [5.924, 8.896, 10.771], [4.216, 0.195, 11.847], [0.914, 9.46, 9.088], [7.845, 2.907, 6.612], [1.027, 5.843, 12.859], [2.079, 10.456, 9.682], [8.814, 4.104, 6.09], [8.344, 1.584, 5.776], [6.611, 7.559, 8.408], [1.002, 4.284, 5.695], [5.262, 9.753, 6.767], [1.362, 9.98, 6.574], [8.335, 0.04, 6.299], [10.143, 5.045, 6.189], [8.238, 4.836, 14.04], [5.351, 8.254, 6.143], [6.463, 2.225, 11.507], [1.179, 2.936, 12.406], [2.798, 0.661, 8.402], [9.525, 6.476, 11.337], [6.888, 8.202, 11.937], [3.939, 7.152, 12.461], [9.176, 7.733, 5.987], [5.084, 4.227, 6.929], [10.095, 8.07, 7.284], [2.203, 3.553, 6.521], [0.196, 9.522, 7.64], [6.27, 3.27, 6.361], [4.989, 9.603, 8.354], [8.952, 9.852, 13.441], [9.394, 0.018, 7.554], [7.968, 2.192, 10.785], [4.345, 3.836, 10.036], [2.123, 1.965, 6.216], [0.309, 4.56, 17.579], [7.329, 2.611, 16.474], [3.122, 2.832, 10.33], [6.756, 10.362, 6.638], [8.835, 9.25, 5.37], [1.668, 4.492, 16.72], [4.53, 3.181, 15.584], [10.26, 2.956, 9.011], [2.582, 0.539, 6.803], [6.294, 7.138, 6.86], [3.258, 9.851, 10.698], [7.734, 7.048, 6.18], [5.678, 3.513, 10.881], [8.362, 4.616, 9.928], [8.15, 5.636, 11.168], [7.044, 4.639, 15.095], [1.453, 7.35, 10.783], [1.309, 1.049, 10.6], [10.331, 5.324, 7.792], [5.496, 0.962, 11.154], [0.868, 4.907, 10.304], [8.653, 3.044, 9.551], [8.315, 10.231, 14.855], [3.7, 4.014, 6.112], [5.544, 8.419, 9.278], [3.556, 9.876, 20.074], [1.83, 7.254, 23.123], [5.328, 0.571, 24.651], [0.08, 0.884, 22.825], [5.327, 3.378, 24.589], [6.007, 0.684, 15.523], [8.831, 2.004, 23.118], [0.864, 1.167, 17.328], [7.935, 9.044, 17.36], [1.828, 0.571, 24.646], [3.166, 1.36, 19.709], [5.467, 5.427, 17.286], [5.332, 8.631, 24.597], [5.331, 7.255, 23.128], [7.371, 9.779, 20.116], [2.661, 8.045, 18.295], [3.581, 9.92, 24.222], [1.249, 0.342, 19.192], [0.082, 9.922, 24.221], [2.141, 7.899, 14.398], [3.58, 0.886, 22.831], [8.83, 5.819, 24.648], [5.325, 5.818, 24.651], [7.084, 8.663, 22.646], [1.964, 8.172, 16.394], [0.08, 6.138, 22.829], [7.101, 1.619, 19.905], [5.444, 7.415, 21.068], [1.828, 5.818, 24.644], [3.58, 6.138, 22.828], [1.826, 3.378, 24.584], [7.079, 6.139, 22.836], [2.817, 1.773, 17.74], [3.573, 3.408, 22.634], [0.077, 4.667, 24.213], [7.564, 6.253, 18.778], [0.08, 8.658, 22.643], [9.273, 4.637, 20.645], [0.075, 3.085, 20.515], [3.576, 4.668, 24.215], [5.329, 2.004, 23.122], [8.897, 1.926, 20.878], [1.764, 7.362, 20.999], [7.081, 9.921, 24.227], [5.337, 1.24, 20.784], [1.829, 2.003, 23.115], [8.252, 8.23, 19.161], [1.833, 8.629, 24.592], [8.828, 3.38, 24.587], [0.075, 3.409, 22.63], [0.09, 6.279, 20.442], [3.552, 4.749, 20.762], [1.698, 8.937, 19.735], [7.186, 3.583, 19.156], [7.078, 3.412, 22.636], [7.08, 0.889, 22.837], [8.832, 8.63, 24.6], [0.328, 3.106, 18.469], [1.308, 9.947, 16.502], [7.078, 4.669, 24.22], [7.327, 5.312, 20.594], [5.455, 9.266, 20.59], [8.648, 7.051, 20.978], [8.835, 0.572, 24.648], [7.421, 4.517, 17.294], [1.826, 2.062, 21.006], [1.442, 4.708, 20.771], [5.561, 8.339, 18.717], [6.625, 0.839, 18.19], [3.588, 8.662, 22.641], [10.264, 8.294, 19.366], [8.831, 7.257, 23.128], [7.706, 0.279, 16.697], [10.114, 8.713, 13.595], [0.818, 1.921, 15.327], [6.411, 7.744, 13.378], [5.476, 4.838, 21.003], [4.561, 9.865, 13.131], [9.155, 6.13, 14.258], [3.851, 3.253, 19.509], [0.331, 5.819, 18.576], [9.334, 0.949, 17.284], [3.3, 6.969, 10.841], [0.323, 7.11, 14.186], [3.212, 1.364, 12.419], [4.04, 7.605, 16.244], [3.525, 3.813, 17.383], [7.771, 4.794, 12.488], [6.086, 2.452, 15.029], [6.553, 2.342, 13.126], [3.53, 5.76, 18.966], [0.028, 2.257, 13.758], [9.764, 0.732, 13.009], [9.338, 4.601, 16.891], [7.122, 6.845, 11.018], [4.554, 8.146, 14.162], [4.576, 6.965, 17.969], [0.351, 7.092, 16.05]]}, "structure_after_r2SCAN": {"cell_angstrom": [10.5, 10.5, 30.0], "elements": "O O O O O Si O Si O O O O Si O Si O Si O Si O O O O Si O Si Si Si O Si O O O Si O Si Si O Si Si O O Si O O Si O Si O O O O O O O Si Si O O O O Si O O O O O O Si O O Si O Hf O O O O Hf Hf O O Hf O O Hf O O Hf O Hf O O O O O Hf O Hf O O O O O O O Hf O O O Hf Hf Hf O O Hf O Hf Hf O O O Hf Hf Hf O O O O O O Hf Hf Hf O O Hf O O O O O O Hf Nb O O O O O O O O O Nb Nb O O Lu O Nb O O Nb O O O Lu Nb O", "tags": "00010111010101100110000000010110111000000010110111001100010111111011110112222121121122112121222212112222122121122112121222111122211211121111121211111111111111111111111111", "positions_angstrom": [[1.98, 3.914, 8.109], [7.871, 2.614, 8.227], [5.545, 5.747, 6.731], [4.246, 7.484, 9.388], [4.013, 0.08, 6.151], [2.253, 2.106, 11.41], [3.794, 5.126, 10.692], [0.636, 6.069, 11.361], [9.98, 6.447, 5.349], [9.384, 3.231, 14.079], [4.756, 4.007, 8.498], [8.282, 9.211, 12.125], [0.583, 4.335, 8.838], [6.074, 8.875, 10.754], [4.231, 0.155, 11.847], [0.914, 9.46, 9.088], [7.845, 2.907, 6.612], [1.184, 5.718, 12.836], [2.093, 10.443, 9.681], [8.814, 4.104, 6.09], [8.344, 1.584, 5.776], [6.611, 7.559, 8.408], [1.002, 4.284, 5.695], [5.262, 9.753, 6.767], [1.362, 9.98, 6.574], [8.335, 0.04, 6.299], [10.143, 5.045, 6.189], [8.433, 4.592, 14.085], [5.351, 8.254, 6.143], [6.528, 2.116, 11.513], [1.269, 2.926, 12.403], [2.798, 0.661, 8.402], [9.587, 6.401, 11.411], [7.028, 8.162, 11.916], [4.151, 7.184, 12.431], [9.176, 7.733, 5.987], [5.084, 4.227, 6.929], [10.095, 8.07, 7.284], [2.203, 3.553, 6.521], [0.196, 9.522, 7.64], [6.27, 3.27, 6.361], [4.989, 9.603, 8.354], [9.213, 9.664, 13.382], [9.394, 0.018, 7.554], [8.015, 2.09, 10.761], [4.424, 3.785, 10.051], [2.123, 1.965, 6.216], [0.624, 4.206, 17.6], [7.687, 2.263, 16.452], [3.194, 2.782, 10.301], [6.756, 10.362, 6.638], [8.835, 9.25, 5.37], [1.997, 4.214, 16.757], [4.85, 2.843, 15.686], [10.26, 2.956, 9.011], [2.582, 0.539, 6.803], [6.294, 7.138, 6.86], [3.283, 9.844, 10.682], [7.734, 7.048, 6.18], [5.757, 3.419, 10.881], [8.392, 4.558, 9.981], [8.216, 5.554, 11.246], [7.285, 4.358, 15.177], [1.52, 7.332, 10.853], [1.339, 1.054, 10.584], [10.331, 5.324, 7.792], [5.522, 0.887, 11.149], [0.917, 4.905, 10.287], [8.668, 3.0, 9.558], [8.592, 10.033, 14.803], [3.7, 4.014, 6.112], [5.567, 8.429, 9.293], [3.907, 9.517, 20.134], [2.186, 6.831, 23.139], [5.684, 0.148, 24.666], [0.436, 0.461, 22.84], [5.682, 2.955, 24.604], [6.284, 0.333, 15.57], [9.187, 1.581, 23.134], [1.279, 0.844, 17.286], [8.315, 8.72, 17.37], [2.184, 0.148, 24.662], [3.522, 1.007, 19.72], [5.771, 5.105, 17.356], [5.687, 8.208, 24.612], [5.687, 6.832, 23.143], [7.714, 9.378, 20.13], [2.949, 7.707, 18.356], [3.937, 9.496, 24.238], [1.631, -0.04, 19.12], [0.437, 9.498, 24.236], [2.368, 7.547, 14.471], [3.935, 0.462, 22.846], [9.186, 5.395, 24.664], [5.681, 5.394, 24.666], [7.44, 8.24, 22.661], [2.233, 7.858, 16.467], [0.435, 5.714, 22.844], [7.459, 1.268, 19.954], [5.817, 7.005, 21.065], [2.184, 5.394, 24.66], [3.935, 5.715, 22.844], [2.182, 2.955, 24.599], [7.435, 5.716, 22.851], [3.19, 1.478, 17.755], [3.929, 2.984, 22.649], [0.433, 4.244, 24.228], [7.918, 5.902, 18.778], [0.435, 8.235, 22.658], [9.607, 4.25, 20.685], [0.429, 2.706, 20.53], [3.932, 4.245, 24.23], [5.684, 1.58, 23.137], [9.264, 1.522, 20.893], [2.141, 6.944, 21.021], [7.437, 9.498, 24.242], [5.684, 0.879, 20.801], [2.184, 1.58, 23.13], [8.634, 7.866, 19.164], [2.189, 8.206, 24.608], [9.184, 2.956, 24.603], [0.43, 2.986, 22.646], [0.438, 5.895, 20.476], [3.907, 4.445, 20.813], [2.05, 8.593, 19.838], [7.531, 3.22, 19.172], [7.434, 2.989, 22.651], [7.436, 0.466, 22.852], [9.187, 8.207, 24.616], [0.667, 2.75, 18.468], [1.837, 9.706, 16.371], [7.434, 4.245, 24.235], [7.668, 4.956, 20.603], [5.806, 8.872, 20.622], [8.996, 6.679, 20.987], [9.19, 0.149, 24.663], [7.737, 4.18, 17.324], [2.144, 1.615, 21.015], [1.782, 4.303, 20.786], [5.865, 8.019, 18.721], [7.046, 0.513, 18.223], [3.944, 8.238, 22.656], [10.633, 7.948, 19.419], [9.187, 6.834, 23.144], [8.079, -0.043, 16.705], [10.325, 8.476, 13.556], [1.092, 1.734, 15.315], [6.57, 7.798, 13.394], [5.835, 4.423, 21.042], [4.563, 9.822, 13.131], [9.383, 5.858, 14.343], [4.147, 2.919, 19.583], [0.624, 5.459, 18.609], [9.747, 0.574, 17.222], [3.37, 6.895, 10.9], [0.503, 6.907, 14.261], [3.238, 1.329, 12.413], [4.311, 7.305, 16.27], [3.856, 3.533, 17.469], [7.884, 4.683, 12.559], [6.368, 2.101, 15.077], [6.678, 2.159, 13.128], [3.854, 5.44, 19.022], [0.258, 2.061, 13.765], [10.073, 0.517, 12.973], [9.657, 4.247, 16.904], [7.174, 6.748, 11.074], [4.713, 8.118, 14.21], [4.864, 6.658, 17.984], [0.517, 6.954, 16.13]]}, "run_times": ["melt and quench of 2 cells with the learned potential PET-MAD, 64 runs (170 atoms): 2,197 to 5,024 s each on 4 vCPUs (AMD EPYC, Intel Xeon).", "r²SCAN relaxation, 128 runs (170 atoms): 110 to 1,292 s each on 16 vCPUs (AMD EPYC, Intel Xeon).", "HSE06 single point, 4 runs (170 atoms): 473 to 808 s each on 16 vCPUs (AMD EPYC, Intel Xeon)."]}